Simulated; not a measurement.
{"material": "amorphous Ta₀.₉Si₀.₁O₂.₄₅ on monolayer MoTe₂", "family": "amorphous insulators on monolayer channels", "design": {"channel": "MoTe2", "host": "Ta", "guest": "Si", "share": 0.1, "nitrogen": 0}, "what": "one periodic stack of amorphous Ta₀.₉Si₀.₁O₂.₄₅ and monolayer MoTe₂, with two interfaces", "formula": "Mo12Ta36H8O102Si4Te24", "method": "A stack is periodic, with one perfect trigonal prismatic sheet of 12 formula units between the two faces of a film of the insulator. The film was melted and quenched alone by the learned potential PET-MAD, with every mass set to 25 u, and four hydrogens on each face, which extra anions balance (two H₂O in an oxide). Restraints kept it within 21 Å, the anions apart, and each hydrogen on an anion near its face. That potential, with D3's dispersion, laid the sheet on the film and set the stack's height. Then r²SCAN+rVV10 relaxed its atoms for up to about eight steps at Γ, and r²SCAN at one other k-point lined up the sheet and the film's middle by the potentials at their atoms. The insulator's edges are medians over 6 cells of the glass alone, which PET-MAD quenched and r²SCAN relaxed. They are from PBE0 with 1/ε∞ of exact exchange, in one snapshot of PET-MAD's zero-point and 300 K vibrations. The sheet is cut from the 2H crystal, as r²SCAN+rVV10 relaxes that. Its edges are the free sheet's in HSE06, each moved as spin–orbit coupling moves r²SCAN's. The code is our DFT code, but for the crystal, the spin–orbit shifts and the glass's ε∞, which are VASP's.", "check_against_measurements": {"summary": "This method failed its check, against 20 barriers for holes by photoemission on MoS₂ and WS₂ of one or more layers. A change of insulator was 1.31 eV off (root mean square), where 0.5 was allowed and predicting no change gives 1.28. The values were 1.0 eV off, and the worst, one each of TiO₂ and ZnO, 2.5 eV. Three changes of channel on silica were 0.95 eV off, against 0.57. Six conduction edges by internal photoemission were from 0.4 eV too low to 1.4 eV too high. These figures are from before hydrogen was tethered to the anions in the melt. The channel's gap, which the barrier for electrons subtracts, is unchecked, as are the density, the permittivity and the bonds.", "properties": {}}, "caveats": ["The barriers rest on the dipoles of the film's faces, which the potential and the assumed amount of hydrogen set, and the standard errors leave that out. The potential feels no long-range field, and nothing keeps a film unpolarised. So a stack's barriers are for the film's middle, between faces whose own can differ by 2 eV. An insulator that is grown on a sheet may meet it quite differently, and its screening of the sheet's gap isn't included.", "A stack has a gap if r²SCAN gives it over 0.3 eV at its one k-point. The others are averaged in, and the mean is unsound if they are the majority.", "By our own rule, a cell is partly crystallised if its cations' strongest Bragg peak is over half a perfect crystal's. Glassy ones have 0.15 to 0.4 of it, and some lie between.", "The hybrid's gaps of these glasses can miss those of real films by about 2 eV either way. Silica's is 9.9 eV against a measured 8.9 (Afanas'ev and Stesmans, 2000).", "The quick quench leaves defects in some films, such as molecules of water, or silicon with under four anions."], "this_stack": {"electron_barrier_ev": 0.373, "hole_barrier_ev": 4.042, "r2scan_gap_at_one_k_point_ev": 1.018}, "mean_of_all_stacks": {"electron_barrier_ev": 0.47, "hole_barrier_ev": 3.946, "percent_with_a_gap": 93.75}, "partly_crystallised": false, "strongest_bragg_peak_of_the_cations": 0.249, "closest_pair_across_without_hydrogen": {"atoms": "Te–O", "angstrom": 3.25}, "hydrogens_on_no_anion": 0, "oxygens_with_two_or_more_hydrogens": 0, "silicons_with_under_four_anions": 0, "quench_ps": 14.4, "structure_from_learned_potential": {"lattice_angstrom": [[12.271, 0.0, 0.0], [-6.135, 10.627, 0.0], [0.0, 0.0, 26.984]], "sites_fractional": [["Mo", 0.1617, 0.6554, 0.0636], ["Te", 0.8266, 0.3221, 0.9967], ["Te", 0.8284, 0.3224, 0.13], ["Mo", 0.3289, 0.99, 0.0644], ["Te", 0.9951, 0.6565, 0.9976], ["Te", 0.9952, 0.656, 0.1302], ["Mo", 0.1624, 0.1578, 0.0649], ["Te", 0.8285, 0.8219, 0.9979], ["Te", 0.8275, 0.8218, 0.1313], ["Mo", 0.3291, 0.4883, 0.0631], ["Te", 0.995, 0.1543, 0.9973], ["Te", 0.9942, 0.1568, 0.1306], ["Mo", 0.4955, 0.8223, 0.0646], ["Te", 0.1617, 0.4887, 0.9968], ["Te", 0.1605, 0.4856, 0.1282], ["Mo", 0.4951, 0.3222, 0.0642], ["Te", 0.161, 0.9912, 0.9993], ["Te", 0.1621, 0.99, 0.1311], ["Mo", 0.6617, 0.6549, 0.0643], ["Te", 0.3282, 0.3208, 0.9971], ["Te", 0.3299, 0.3241, 0.131], ["Mo", 0.8283, 0.9888, 0.0644], ["Te", 0.4963, 0.6564, 0.9975], ["Te", 0.494, 0.6539, 0.1305], ["Mo", 0.661, 0.156, 0.0639], ["Te", 0.3303, 0.8228, 0.9983], ["Te", 0.3277, 0.8221, 0.1303], ["Mo", 0.8277, 0.489, 0.0638], ["Te", 0.4945, 0.1554, 0.997], ["Te", 0.4952, 0.1562, 0.131], ["Mo", 0.9946, 0.8227, 0.0647], ["Te", 0.661, 0.4883, 0.9972], ["Te", 0.6614, 0.4886, 0.1311], ["Mo", 0.9932, 0.3211, 0.0627], ["Te", 0.6616, 0.9886, 0.9978], ["Te", 0.6616, 0.9897, 0.1308], ["O", 0.6051, 0.3149, 0.7274], ["Ta", 0.2013, 0.5041, 0.8335], ["O", 0.4194, 0.4509, 0.3553], ["O", 0.4124, 0.166, 0.7849], ["O", 0.9629, 0.7414, 0.273], ["O", 0.5479, 0.5643, 0.5437], ["O", 0.7865, 0.2975, 0.7889], ["O", 0.2953, 0.2865, 0.5258], ["Ta", 0.5952, 0.2237, 0.797], ["O", 0.8996, 0.4447, 0.5971], ["O", 0.9212, 0.26, 0.6166], ["O", 0.4478, 0.6542, 0.3998], ["Si", 0.4841, 0.546, 0.4028], ["O", 0.0748, 0.2367, 0.441], ["Ta", 0.9576, 0.4096, 0.2931], ["O", 0.6565, 0.4438, 0.4614], ["O", 0.1832, 0.3674, 0.8711], ["Ta", 0.3725, 0.4619, 0.5221], ["O", 0.4599, 0.2229, 0.4499], ["O", 0.3004, 0.831, 0.5388], ["O", 0.2846, 0.6282, 0.2218], ["O", 0.7748, 0.567, 0.6973], ["O", 0.3509, 0.5002, 0.7009], ["O", 0.8314, 0.4767, 0.4023], ["O", 0.3935, 0.6369, 0.5507], ["Ta", 0.3433, 0.9268, 0.3287], ["Ta", 0.9146, 0.2944, 0.7553], ["Ta", 0.7758, 0.1199, 0.636], ["O", 0.4311, 0.4756, 0.4557], ["O", 0.5747, 0.0646, 0.8043], ["O", 0.8198, 0.1728, 0.7089], ["O", 0.1688, 0.9821, 0.5701], ["O", 0.1594, 0.2378, 0.3494], ["Ta", 0.1511, 0.8488, 0.7443], ["O", 0.212, 0.4432, 0.5007], ["O", 0.1729, 0.6073, 0.5351], ["Ta", 0.0404, 0.7366, 0.3336], ["Ta", 0.7716, 0.8934, 0.6974], ["O", 0.6312, 0.9462, 0.6758], ["O", 0.6255, 0.3877, 0.6348], ["O", 0.6282, 0.7611, 0.7297], ["O", 0.4363, 0.727, 0.6349], ["O", 0.5463, 0.5253, 0.7556], ["O", 0.1975, 0.7369, 0.3563], ["O", 0.58, 0.5847, 0.6546], ["O", 0.8407, 0.7971, 0.676], ["O", 0.9375, 0.3359, 0.3585], ["O", 0.994, 0.1008, 0.5435], ["Ta", 0.3202, 0.0524, 0.4413], ["O", 0.1641, 0.2249, 0.7105], ["O", 0.5908, 0.3703, 0.3418], ["Ta", 0.8994, 0.7069, 0.5467], ["O", 0.0921, 0.3721, 0.284], ["O", 0.971, 0.4223, 0.7024], ["Ta", 0.1839, 0.7231, 0.4823], ["Ta", 0.1026, 0.3984, 0.4478], ["Ta", 0.153, 0.1239, 0.5437], ["O", 0.7603, 0.9215, 0.4907], ["O", 0.5457, 0.3194, 0.2524], ["O", 0.6736, 0.2142, 0.6306], ["O", 0.3371, 0.381, 0.2703], ["Ta", 0.8134, 0.3209, 0.4079], ["Ta", 0.2304, 0.794, 0.8496], ["O", 0.1095, 0.9801, 0.7363], ["O", 0.0356, 0.7098, 0.5175], ["O", 0.3044, 0.588, 0.3163], ["O", 0.1632, 0.61, 0.6303], ["O", 0.1704, 0.08, 0.4749], ["O", 0.4258, 0.3209, 0.6789], ["Ta", 0.3903, 0.7306, 0.2738], ["O", 0.2554, 0.0996, 0.3879], ["O", 0.6116, 0.2869, 0.5356], ["Ta", 0.7288, 0.3901, 0.584], ["O", 0.922, 0.7087, 0.3813], ["O", 0.1292, 0.5838, 0.4347], ["O", 0.2005, 0.8756, 0.4561], ["Ta", 0.0705, 0.1098, 0.7569], ["Ta", 0.6148, 0.2534, 0.3048], ["O", 0.4143, 0.7552, 0.7313], ["O", 0.1837, 0.1408, 0.8121], ["O", 0.6831, 0.2411, 0.4556], ["Ta", 0.5942, 0.4703, 0.6997], ["O", 0.3937, 0.9924, 0.3945], ["Si", 0.888, 0.6948, 0.673], ["O", 0.7276, 0.0465, 0.5732], ["O", 0.204, 0.1973, 0.611], ["O", 0.4722, 0.09, 0.3027], ["O", 0.1285, 0.7211, 0.7912], ["O", 0.3417, 0.7655, 0.4467], ["Ta", 0.5323, 0.6502, 0.5993], ["O", 0.9048, 0.8579, 0.5555], ["Ta", 0.3219, 0.9862, 0.5731], ["O", 0.5056, 0.0585, 0.6965], ["Ta", 0.299, 0.6662, 0.3897], ["O", 0.0126, 0.7359, 0.706], ["O", 0.3625, 0.8773, 0.6211], ["O", 0.852, 0.0132, 0.6442], ["O", 0.3829, 0.061, 0.5146], ["Ta", 0.5072, 0.4256, 0.292], ["O", 0.9262, 0.6892, 0.6167], ["O", 0.0252, 0.5008, 0.2288], ["Ta", 0.4564, 0.6217, 0.7427], ["O", 0.5928, 0.2812, 0.8563], ["O", 0.2094, 0.4653, 0.3889], ["O", 0.0758, 0.4461, 0.7893], ["O", 0.3603, 0.5759, 0.8039], ["Ta", 0.2349, 0.394, 0.3204], ["O", 0.7584, 0.5372, 0.5547], ["O", 0.7846, 0.318, 0.2741], ["Ta", 0.1141, 0.12, 0.4061], ["O", 0.3643, 0.4499, 0.6003], ["Ta", 0.4508, 0.8761, 0.6823], ["O", 0.9926, 0.2046, 0.7827], ["O", 0.6093, 0.5804, 0.2714], ["O", 0.3922, 0.8598, 0.8408], ["O", 0.6878, 0.2171, 0.3599], ["O", 0.3523, 0.8599, 0.2622], ["O", 0.9792, 0.9853, 0.3886], ["Si", 0.2922, 0.0996, 0.8205], ["Ta", 0.8121, 0.9526, 0.5508], ["Ta", 0.2952, 0.7005, 0.5843], ["O", 0.195, 0.865, 0.9061], ["O", 0.8888, 0.9806, 0.7458], ["O", 0.549, 0.7622, 0.2541], ["Ta", 0.2765, 0.3359, 0.6533], ["O", 0.2246, 0.9453, 0.8116], ["O", 0.4187, 0.8143, 0.3427], ["O", 0.18, 0.9072, 0.3201], ["O", 0.8261, 0.6897, 0.4785], ["O", 0.1471, 0.3834, 0.6451], ["Ta", 0.5333, 0.2061, 0.6671], ["Si", 0.5956, 0.2954, 0.4755], ["O", 0.9328, 0.3449, 0.4605], ["O", 0.3341, 0.1252, 0.879], ["Ta", 0.0289, 0.4356, 0.6386], ["O", 0.6758, 0.8019, 0.5896], ["O", 0.2897, 0.8748, 0.7111], ["O", 0.4083, 0.1237, 0.6175], ["O", 0.9891, 0.5624, 0.3191], ["O", 0.6363, 0.6052, 0.3968], ["Ta", 0.7683, 0.5894, 0.4244], ["O", 0.1896, 0.6235, 0.8726], ["H", 0.8726, 0.6959, 0.2686], ["H", 0.0026, 0.5638, 0.2212], ["H", 0.192, 0.579, 0.2241], ["H", 0.5831, 0.7045, 0.2593], ["H", 0.5108, 0.9842, 0.8197], ["H", 0.1706, 0.2872, 0.8593], ["H", 0.4254, 0.182, 0.8819], ["H", 0.2407, 0.957, 0.9073]]}, "structure_after_r2scan": {"lattice_angstrom": [[12.271, 0.0, 0.0], [-6.135, 10.627, 0.0], [0.0, 0.0, 26.984]], "sites_fractional": [["Mo", 0.133, 0.6383, 0.0626], ["Te", 0.7984, 0.3025, 0.9952], ["Te", 0.799, 0.3022, 0.13], ["Mo", 0.3024, 0.9708, 0.0625], ["Te", 0.9648, 0.6353, 0.9962], ["Te", 0.9657, 0.6353, 0.1296], ["Mo", 0.1331, 0.1414, 0.0634], ["Te", 0.8008, 0.8036, 0.9954], ["Te", 0.7984, 0.802, 0.13], ["Mo", 0.303, 0.4693, 0.0617], ["Te", 0.9659, 0.1362, 0.9956], ["Te", 0.9651, 0.1368, 0.1301], ["Mo", 0.4639, 0.8008, 0.0624], ["Te", 0.1323, 0.4694, 0.9966], ["Te", 0.1337, 0.4675, 0.1268], ["Mo", 0.4637, 0.3002, 0.0626], ["Te", 0.1325, 0.9729, 0.999], ["Te", 0.1335, 0.9711, 0.1288], ["Mo", 0.6339, 0.6384, 0.0618], ["Te", 0.2997, 0.3025, 0.9951], ["Te", 0.3009, 0.3048, 0.1301], ["Mo", 0.8017, 0.9692, 0.0628], ["Te", 0.4669, 0.637, 0.9948], ["Te", 0.4675, 0.6355, 0.1286], ["Mo", 0.6328, 0.1382, 0.0627], ["Te", 0.2993, 0.8031, 0.9956], ["Te", 0.2993, 0.8043, 0.1291], ["Mo", 0.8003, 0.4681, 0.0628], ["Te", 0.4671, 0.1363, 0.9953], ["Te", 0.4663, 0.1363, 0.13], ["Mo", 0.9634, 0.8008, 0.0632], ["Te", 0.6326, 0.4684, 0.9964], ["Te", 0.6322, 0.4696, 0.1284], ["Mo", 0.9624, 0.2998, 0.0622], ["Te", 0.6331, 0.9696, 0.9967], ["Te", 0.6322, 0.969, 0.1286], ["O", 0.6064, 0.3178, 0.7271], ["Ta", 0.2013, 0.5105, 0.8329], ["O", 0.4407, 0.4636, 0.3556], ["O", 0.4118, 0.1702, 0.7831], ["O", 0.9681, 0.7498, 0.2794], ["O", 0.5536, 0.577, 0.5405], ["O", 0.7835, 0.2894, 0.7859], ["O", 0.2913, 0.2923, 0.523], ["Ta", 0.5927, 0.22, 0.7957], ["O", 0.9043, 0.4469, 0.5943], ["O", 0.9274, 0.2637, 0.6145], ["O", 0.4652, 0.666, 0.4011], ["Si", 0.5009, 0.5573, 0.4036], ["O", 0.083, 0.239, 0.4381], ["Ta", 0.9775, 0.4209, 0.2983], ["O", 0.6617, 0.4532, 0.463], ["O", 0.1876, 0.3804, 0.8726], ["Ta", 0.3749, 0.4692, 0.519], ["O", 0.4619, 0.2282, 0.4515], ["O", 0.2929, 0.8286, 0.5404], ["O", 0.301, 0.6379, 0.2226], ["O", 0.7793, 0.5687, 0.6993], ["O", 0.353, 0.5038, 0.698], ["O", 0.841, 0.4829, 0.4077], ["O", 0.3931, 0.6359, 0.5513], ["Ta", 0.3572, 0.9312, 0.3292], ["Ta", 0.9187, 0.2967, 0.7542], ["Ta", 0.783, 0.1239, 0.6343], ["O", 0.4431, 0.4799, 0.4547], ["O", 0.5599, 0.0565, 0.8065], ["O", 0.8276, 0.1767, 0.7056], ["O", 0.1802, 0.9892, 0.5665], ["O", 0.1875, 0.25, 0.3496], ["Ta", 0.1645, 0.8575, 0.7434], ["O", 0.2229, 0.4551, 0.4913], ["O", 0.1766, 0.6065, 0.5351], ["Ta", 0.051, 0.7439, 0.3371], ["Ta", 0.7761, 0.8933, 0.6944], ["O", 0.6376, 0.952, 0.6733], ["O", 0.6331, 0.39, 0.6364], ["O", 0.63, 0.7634, 0.7263], ["O", 0.4393, 0.727, 0.635], ["O", 0.5468, 0.5296, 0.7544], ["O", 0.2141, 0.7443, 0.3564], ["O", 0.5853, 0.5832, 0.653], ["O", 0.848, 0.7979, 0.6753], ["O", 0.9717, 0.3611, 0.3699], ["O", 0.9964, 0.0998, 0.541], ["Ta", 0.3306, 0.0522, 0.4411], ["O", 0.1645, 0.2307, 0.7062], ["O", 0.6064, 0.3747, 0.3452], ["Ta", 0.9072, 0.7096, 0.5503], ["O", 0.1086, 0.379, 0.2888], ["O", 0.9823, 0.4229, 0.6993], ["Ta", 0.1843, 0.7185, 0.4818], ["Ta", 0.1016, 0.3984, 0.4406], ["Ta", 0.1571, 0.1275, 0.5412], ["O", 0.7602, 0.9059, 0.4929], ["O", 0.5727, 0.33, 0.2555], ["O", 0.6787, 0.216, 0.6289], ["O", 0.3624, 0.3952, 0.27], ["Ta", 0.824, 0.3273, 0.4131], ["Ta", 0.2257, 0.8025, 0.854], ["O", 0.1159, 0.9854, 0.7326], ["O", 0.0386, 0.7083, 0.5183], ["O", 0.3261, 0.598, 0.3159], ["O", 0.167, 0.6206, 0.6312], ["O", 0.1773, 0.0821, 0.4733], ["O", 0.4291, 0.3266, 0.6777], ["Ta", 0.4099, 0.7403, 0.2729], ["O", 0.2661, 0.098, 0.3874], ["O", 0.6097, 0.2949, 0.5369], ["Ta", 0.7327, 0.3935, 0.5839], ["O", 0.9384, 0.7184, 0.3874], ["O", 0.1309, 0.5858, 0.4324], ["O", 0.2088, 0.8763, 0.4563], ["Ta", 0.0739, 0.1118, 0.7528], ["Ta", 0.6329, 0.2603, 0.3077], ["O", 0.4193, 0.7631, 0.7302], ["O", 0.1835, 0.1457, 0.808], ["O", 0.6879, 0.2514, 0.4583], ["Ta", 0.5984, 0.4734, 0.7], ["O", 0.409, 0.9957, 0.3969], ["Si", 0.8958, 0.6959, 0.6759], ["O", 0.7344, 0.0484, 0.5711], ["O", 0.2093, 0.1991, 0.6088], ["O", 0.4889, 0.0994, 0.3072], ["O", 0.1659, 0.7364, 0.788], ["O", 0.3462, 0.7612, 0.4499], ["Ta", 0.5351, 0.6506, 0.5987], ["O", 0.9131, 0.86, 0.5609], ["Ta", 0.3319, 0.9907, 0.5713], ["O", 0.5189, 0.0665, 0.699], ["Ta", 0.3138, 0.6726, 0.39], ["O", 0.0163, 0.7369, 0.7112], ["O", 0.3829, 0.8867, 0.6177], ["O", 0.8588, 0.0162, 0.642], ["O", 0.4018, 0.0617, 0.5136], ["Ta", 0.5301, 0.4363, 0.2932], ["O", 0.9372, 0.688, 0.62], ["O", 0.0434, 0.5106, 0.236], ["Ta", 0.4568, 0.6244, 0.7406], ["O", 0.5983, 0.2854, 0.8531], ["O", 0.2292, 0.4773, 0.3871], ["O", 0.0692, 0.4465, 0.7907], ["O", 0.3579, 0.579, 0.7999], ["Ta", 0.2589, 0.4064, 0.3199], ["O", 0.7601, 0.544, 0.5585], ["O", 0.8074, 0.3273, 0.2798], ["Ta", 0.1284, 0.1256, 0.4039], ["O", 0.376, 0.4503, 0.5975], ["Ta", 0.4589, 0.8838, 0.6817], ["O", 0.9926, 0.2041, 0.78], ["O", 0.6385, 0.5915, 0.2757], ["O", 0.3883, 0.8968, 0.8633], ["O", 0.7108, 0.2239, 0.3628], ["O", 0.374, 0.8727, 0.2637], ["O", 0.9939, 0.9938, 0.3836], ["Si", 0.2922, 0.1062, 0.8194], ["Ta", 0.8163, 0.951, 0.5519], ["Ta", 0.2985, 0.7037, 0.5851], ["O", 0.1172, 0.8249, 0.8967], ["O", 0.891, 0.9804, 0.7434], ["O", 0.5688, 0.7722, 0.2542], ["Ta", 0.2824, 0.3385, 0.6506], ["O", 0.2239, 0.9518, 0.8102], ["O", 0.4326, 0.8193, 0.3436], ["O", 0.1945, 0.912, 0.3212], ["O", 0.8326, 0.6958, 0.4831], ["O", 0.1588, 0.3939, 0.6367], ["Ta", 0.5399, 0.2088, 0.6669], ["Si", 0.5981, 0.3046, 0.4764], ["O", 0.9394, 0.3454, 0.4663], ["O", 0.3262, 0.135, 0.8777], ["Ta", 0.0368, 0.4411, 0.6351], ["O", 0.6815, 0.8039, 0.5933], ["O", 0.2976, 0.8867, 0.7049], ["O", 0.413, 0.1246, 0.6189], ["O", 0.9978, 0.5698, 0.3251], ["O", 0.6534, 0.6194, 0.3983], ["Ta", 0.7812, 0.6002, 0.4275], ["O", 0.1984, 0.6335, 0.8716], ["H", 0.8786, 0.7076, 0.2727], ["H", 0.0099, 0.5597, 0.2209], ["H", 0.2086, 0.5866, 0.2242], ["H", 0.6055, 0.7173, 0.259], ["H", 0.504, 0.9953, 0.8323], ["H", 0.1689, 0.2954, 0.866], ["H", 0.4156, 0.1803, 0.8851], ["H", 0.1285, 0.9012, 0.9129]]}, "definitions": "The barrier for holes is the channel's valence edge less the insulator's, and that for electrons is the insulator's conduction edge less the channel's. By our own rule, the glass's valence edge passes over one filled level for every 20 anions, which in oxides usually puts it 0.2 to 0.7 eV under the highest, and with nitrogen can put it further. Its conduction edge passes over up to as many empty levels that are spread over fewer than ten atoms.", "run_times": ["r²SCAN and HSE06 on the channel in our DFT code, 2 runs (3 to 12 atoms): 17 to 235 s each on 16 vCPUs (AMD EPYC, Intel Xeon).", "melt, quench and vibrations of the glass with PET-MAD, 6 runs (100 atoms): 1,555 to 1,980 s each on 4 vCPUs (AMD EPYC).", "r²SCAN relaxation of the glass in our DFT code, 6 runs (100 atoms): 198 to 371 s each on 16 vCPUs (AMD EPYC, Intel Xeon).", "levels of the glass in our DFT code, once with HSE06 and twice with dielectric-dependent PBE0, 6 runs (100 atoms): 230 to 503 s each on 16 vCPUs (AMD EPYC, Intel Xeon).", "melt and quench of the film with PET-MAD, 16 runs (150 atoms): 1,159 to 2,894 s each on 4 vCPUs (AMD EPYC, Intel Xeon).", "relaxation of the sheet on the film with PET-MAD and D3, 16 runs (186 atoms): 396 to 979 s each on 4 vCPUs (AMD EPYC, Intel Xeon).", "r²SCAN+rVV10 relaxation of the stack in our DFT code, 16 runs (186 atoms): 117 to 529 s each on 16 vCPUs (AMD EPYC, Intel Xeon)."]}